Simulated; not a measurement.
{"formula": "La2Co2O5", "space_group": "Pnma", "property": "relaxed structure and formation energy", "method": {"name": "r²SCAN+U (U = 2.3 eV on Co)", "program": "dft", "known_error": "On oxides and halides with a U in our tests, it missed measured formation enthalpies by 0.03 eV per atom and volumes by 1% on average. Its competing phases and elements may have used any of our builds. Put on one zero, their energies agreed within 0.13 meV per atom in nine of ten, but about one magnetic run in fifty ended in another state."}, "notes": ["The hull is built from a list of measured and predicted phases of these elements, in the same method. Most of those were relaxed by a learned potential and then loosely by DFT, which in a few left the potential's cell as it was.", "The energies of the metals with a U, and of O₂, F₂ and Cl₂, each have a shift that is fitted to measured formation enthalpies.", "A label such as Co1 counts that element's sites, in the structure's order.", "The formation energy is relative to double hcp La, Co's fitted energy and O₂'s fitted energy.", "In our tests on oxides, the gap in r²SCAN with a U missed measured ones by 0.5 eV on average, and was about as often too wide as too narrow.", "r²SCAN+U can choose the wrong magnetic order, or give one to a crystal that really has none."], "caution": "Some of these results are doubtful; see the notes after them.", "values": {"formation_energy_eV_per_atom": -2.62, "energy_above_hull_meV_per_atom": 24, "band_gap_eV": 2.49, "gap_is_direct": true, "least_direct_gap_eV": 2.49, "density_g_per_cm3": 6.34, "volume_Å3_per_atom": 13.84, "magnetic_order": "antiferromagnetic", "kind_of_order_is_decided_in_this_method": true, "net_moment_μB_per_formula_unit": 0.0, "dimensions_of_bonding": 3, "is_polar": false, "nearest_neighbours_Å": {"Co–O": 1.95, "La–O": 2.38}, "neighbours": {"La": "8 O (6 at 2.38 to 2.66 and 2 at 3.09 to 3.16 Å) and 1 Co at 3.15 Å [1 more O at 3.41 Å]", "Co1": "6 O (4 at 2.02 and 2 at 2.29 Å) [CoO₆ octahedron, uneven bonds]", "Co2": "4 O (2 at 1.95, 1 at 2.00 and 1 at 2.02 Å) [CoO₄ tetrahedron, angles 102 to 126°]", "O1": "2 Co at 2.00 and 2.02 Å (124° apart) and 2 La at 2.41 Å", "O2": "2 Co at 1.95 and 2.29 Å and 3 La (1 at 2.38, 1 at 2.48 and 1 at 3.16 Å)", "O3": "2 Co at 2.02 Å (158° apart) and 3 La (1 at 2.42, 1 at 2.58 and 1 at 2.66 Å)"}, "shortest_distances_of_other_pairs_Å": {"Co–Co": 3.55, "La–La": 3.59}, "lowest_mixture_of_other_formulas": [{"formula": "La2O3", "space_group": "P-3m1", "share_of_atoms": 0.556, "formation_energy_eV_per_atom": -3.771, "structure_is_from": "the Materials Project"}, {"formula": "CoO", "space_group": "P6_3mc", "share_of_atoms": 0.444, "formation_energy_eV_per_atom": -1.233, "structure_is_from": "the Materials Project"}], "energy_above_that_mixture_meV_per_atom": 24}, "structure": {"cell": {"a": 5.523, "b": 15.888, "c": 5.676}, "sites": [["La", "8d", 0.0303, 0.1125, 0.4862], ["Co", "4a", 0, 0, 0], ["Co", "4c", 0.0508, 0.25, 0.9467], ["O", "4c", 0.4071, 0.25, 0.8807], ["O", "8d", 0.0326, 0.6407, 0.9213], ["O", "8d", 0.284, 0.0172, 0.7821]], "relaxed_in": "r²SCAN+U (U = 2.3 eV on Co)", "before_relaxation": {"source": "a calculated one from the Materials Project", "space_group": "Pnma", "cell": {"a": 5.458, "b": 15.792, "c": 5.847}, "sites": [["La", "8d", 0.0005, 0.1102, 0.477], ["Co", "4a", 0, 0, 0], ["Co", "4c", 0.0462, 0.25, 0.9387], ["O", "4c", 0.4234, 0.25, 0.8839], ["O", "8d", 0.02, 0.6411, 0.9149], ["O", "8d", 0.2447, 0.018, 0.7454]]}}, "notes_on_the_results": {"notes": ["DFT reaches this structure both by itself and after a learned potential has taken the relaxation's first steps. No distortion of lower symmetry was looked for, except any that an order of spins or orbitals brings, so the crystal may be unstable against one.", "Through its 8 O, La shares faces with 3 La and 3 Co, edges with 2 Co, and corners with 9 La and 3 Co. Through its 6 O, Co1 shares faces with 6 La, edges with 2 La, and corners with 6 Co (Co–O–Co 141 to 158°). Through its 4 O, Co2 shares edges with 2 La, and corners with 6 La and 4 Co (Co–O–Co 124 to 141°).", "The CoO in the mixture lies 4 meV per atom below its usual form, which is in space group Fm-3m (COD 1533087).", "Another structure of this formula, one from the Materials Project in space group Ima2, lies 2 meV per atom above the crystal, which counts as a tie, and has nearly the same volume.", "The relaxed crystal is itself among the listed phases, one from the Materials Project, and the Materials Project or the COD lists a sample in its space group.", "Occupations of the d shells' natural orbitals, out of 1 for each spin, with U = 2.3 eV on Co: Co1, majority 1.00, 0.99 × 4 and minority 0.99, 0.98, 0.20, 0.10, 0.06; Co2, majority 1.00, 0.99 × 3, 0.98 and minority 0.99 × 2, 0.13, 0.12, 0.10.", "The electrons with a U may settle in several states, and this is the lowest that a search found in this cell.", "The band gap is direct, at Γ."]}, "run_times": {"relaxation_and_ground_state": ["The learned potential PET-OMat, first guess at the structure, which DFT may not use (36 atoms): 9 s on 4 vCPUs (Intel Xeon).", "r²SCAN+U single point, 11 runs (36 atoms): from 20 s (18 k-points, light settings) to 1.8 min (18 k-points, spin-polarised) on 4 vCPUs (AMD EPYC), summing to 11 min.", "r²SCAN+U single point, 28 runs (spin-polarised): from 23 s (36 atoms, 18 k-points, light settings) to 1.8 min (36 atoms, 100 k-points) on 16 vCPUs (AMD EPYC), summing to 18 min.", "r²SCAN+U search for the lowest filling of the orbitals, 3 runs (36 atoms, 9 k-points, spin-polarised, light settings): 2.0 to 14 min each on 4 vCPUs (AMD EPYC), summing to 22 min.", "r²SCAN+U relaxation, 3 runs (36 atoms, 18 k-points, spin-polarised): from 48 s (7 steps) to 77 s (6 steps) on 16 vCPUs (AMD EPYC), summing to 3.0 min.", "r²SCAN+U single point with band energies, 2 runs (36 atoms, 100 k-points, spin-polarised): 62 s (bands at 5 k-points) and 1.9 min (bands at 63 k-points) on 16 vCPUs (AMD EPYC).", "Together these used 8.5 vCPU-hours."]}}